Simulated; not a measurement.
{"material": "amorphous SiO₂/largely crystalline HfO₂ with an oxide layer of Nd", "family": "dipole layers between amorphous silica and largely crystalline hafnia", "design": {"dopant": "Nd", "codopant": null, "share": 50}, "added_cations_1e14_per_cm2": {"Nd": 7.26}, "method": "Learned potentials made this structure. NEP89 quenched the two films, and PET-MAD relaxed them, and then, with every mass set to 25 u, melted the middle of the stack at 5000 K, held it at 3200 K for 4.5 ps, cooled it to 1400 K in 9 ps and then to 100 K, and relaxed it. r²SCAN in our DFT code at 500 eV (PAW, Γ point, dipole correction) then relaxed it for up to 12 steps, towards 0.12 eV/Å. Atoms tagged 0 stayed where the potentials put them, and those tagged 2 moved as one body. The undoped stacks' and crystalline oxides' values were calculated beforehand in our DFT code, with the same PAW files. A threshold shift is the vacuum step of a blank, which is the same stack with a layer of HfO₂, less this stack's. The learned potential is poor for open 4f shells, so it melted La in place of Nd, and only the DFT relaxation tells the two apart. There Nd is trivalent, with its 4f electrons held in the core, so their levels are left out of the gap.", "check_against_measurements": "This method missed its check: for six elements, differences between mean shifts were 0.32 V off, where 0.25 was allowed and predicting no change gives 0.44. That supports a large change's direction, and not its size. The other quantities are unchecked. No measured shift was compared for Nd.", "limits": "There is no silicon channel, gate metal or fixed charge, and the layer was put at the interface by hand. The potentials have no explicit long-range electrostatics. PET-MAD's energies favour large dipoles more than r²SCAN's do, so it probably exaggerates differences between layers. The slab's free faces can set its gap. The melt's height is fixed by an assumed volume for each oxide, which the added thickness mostly repeats.", "note": "This is one small glass. Its step scatters from glass to glass by 0.6 to 1.2 V, depending on the layer, so only the mean of many is a prediction. A state's shares are as our DFT code divides it among the atoms, and another division would give other shares.", "caution": "Some of these results are doubtful; see the notes after them.", "zero_of_the_shifts": "The blank only adds HfO₂ to HfO₂, which should shift nothing, yet its vacuum step lies 0.26 ± 0.05 V from that of the stack with no layer, for an unknown cause. So the zero of these shifts is unsure by about that much, and those from the blank were mostly more negative than the measured ones.", "threshold_shift_of_all_cells_V": {"mean": -0.508, "standard_error": 0.069, "cells": 127, "mean_from_the_stack_with_no_layer": -0.242}, "r2SCAN": {"vacuum_step_hafnia_less_silica_eV": -0.208, "slab_gap_eV": 3.522, "highest_filled_state_shares": {"Si": 0.0, "O": 0.9, "Hf": 0.01, "Nd": 0.09}, "lowest_empty_state_shares": {"Si": 0.23, "O": 0.68, "Hf": 0.01, "Nd": 0.07}, "threshold_shift_V": -1.197, "largest_force_left_eV_per_angstrom": 0.083, "dopants": {"Nd": {"effective_coordination_number": 5.04, "oxygen_bond_angstrom": 2.365, "share_of_its_oxygens_on_Si": 0.47, "share_of_its_oxygens_on_Hf": 0.62}}, "Si_O_Si_bridges": 41, "oxygens_on_one_Si": 14, "O_O_bonds": 0}, "structure_from_the_learned_potentials": {"cell_angstrom": [10.5, 10.5, 29.0], "elements": "Si O Si O O Si Si O Si O O O O Si O Si O O O O Si O Si O O Si Si Si O O O O Si O O Si O O O Si O O O Si O Si O O O O O O O Si Si O O O O O O O Si Si Si O Si O O Si O O O Hf O O O Hf Hf O Hf O O O O O O O O O O Hf O O O Hf O O O Hf O O O O O Hf O O O Hf O Hf O Hf Hf O Hf O O O O O Hf Hf O Hf Hf O O O Hf O Hf Hf O O Hf O O O Hf O Hf Hf O O Nd O O O O Nd O O Nd O O O Nd O Nd Nd Nd Nd", "tags": "00001100011011111111101000011110101011010100110101001100111000000000110012211121221212212221111111212211222122122122121112221111221221122122211111111111111111111111", "positions_angstrom": [[4.75, 7.036, 8.548], [2.42, 5.132, 5.802], [0.911, 1.338, 6.066], [9.968, 1.146, 5.298], [8.576, 3.259, 10.658], [7.276, 5.56, 9.194], [4.015, 5.354, 6.179], [6.361, 6.863, 8.758], [9.177, 10.267, 5.73], [10.305, 7.927, 9.885], [5.971, 8.461, 14.708], [8.077, 5.046, 7.9], [4.225, 6.802, 13.299], [3.767, 1.857, 13.217], [4.148, 7.251, 10.058], [0.304, 8.164, 11.43], [6.344, 4.35, 9.89], [9.908, 7.686, 12.62], [4.413, 0.753, 9.158], [2.164, 8.792, 9.248], [1.68, 4.739, 9.335], [4.184, 5.686, 7.788], [3.541, 0.678, 10.521], [8.884, 2.545, 8.012], [4.571, 6.675, 5.391], [6.017, 2.934, 6.154], [1.333, 4.062, 6.395], [7.007, 2.958, 10.648], [1.898, 7.629, 11.566], [9.779, 4.83, 12.415], [1.959, 1.127, 10.388], [9.097, 10.41, 7.37], [9.38, 1.156, 13.383], [2.568, 8.235, 5.41], [4.182, 1.625, 11.628], [8.727, 3.839, 7.039], [0.551, 9.77, 11.617], [6.427, 3.062, 12.152], [7.56, 3.459, 5.95], [9.377, 4.656, 10.89], [10.188, 4.301, 6.402], [6.789, 1.563, 9.812], [1.618, 2.688, 5.56], [0.97, 7.788, 8.763], [1.567, 6.294, 8.836], [0.489, 0.723, 10.943], [4.386, 8.223, 7.487], [10.44, 1.677, 12.163], [6.209, 0.022, 7.406], [9.865, 0.735, 9.788], [0.701, 8.116, 7.228], [10.209, 9.089, 5.21], [0.208, 4.41, 9.99], [2.996, 8.312, 10.559], [6.171, 10.5, 5.776], [0.667, 1.459, 7.666], [8.389, 5.86, 10.338], [2.726, 4.522, 10.542], [3.634, 9.658, 11.154], [5.818, 1.536, 5.315], [7.659, 10.104, 5.2], [1.819, 3.884, 7.917], [4.148, 8.184, 5.864], [5.887, 1.155, 8.516], [1.2, 8.951, 5.924], [4.926, 4.071, 5.762], [9.696, 1.158, 8.256], [5.078, 9.391, 5.275], [7.087, 0.558, 15.386], [5.457, 6.914, 14.372], [1.77, 10.483, 5.936], [5.759, 2.565, 7.725], [4.496, 7.995, 19.238], [4.391, 2.653, 23.375], [0.391, 9.656, 21.787], [6.605, 4.36, 20.148], [3.989, 2.984, 18.547], [5.594, 9.616, 19.622], [7.057, 7.902, 22.273], [1.736, 7.86, 20.168], [4.394, 6.151, 23.374], [3.248, 0.903, 23.797], [9.949, 7.682, 19.173], [5.69, 7.901, 23.745], [6.554, 3.018, 17.92], [0.393, 6.155, 21.787], [5.642, 9.655, 21.789], [6.263, 9.728, 17.639], [0.438, 4.402, 23.742], [8.167, 2.652, 21.984], [8.17, 6.153, 21.982], [2.866, 1.228, 18.276], [6.915, 8.025, 20.115], [9.023, 2.436, 19.035], [3.621, 9.046, 15.594], [5.721, 6.348, 19.592], [5.08, 6.101, 15.743], [1.33, 1.003, 20.064], [8.498, 4.403, 23.795], [0.646, 6.156, 19.694], [5.639, 2.654, 21.788], [3.25, 7.904, 23.796], [4.264, 0.688, 19.663], [1.64, 4.35, 20.202], [0.388, 2.652, 21.784], [9.643, 2.652, 23.372], [3.247, 4.403, 23.8], [3.027, 4.053, 16.146], [5.689, 4.402, 23.744], [9.646, 9.652, 23.375], [9.527, 10.068, 18.333], [9.642, 6.152, 23.372], [0.441, 0.904, 23.744], [8.163, 4.294, 18.509], [1.806, 4.403, 22.271], [2.92, 9.654, 21.985], [6.81, 2.086, 14.037], [5.642, 6.152, 21.787], [6.812, 0.892, 20.001], [2.014, 9.811, 18.15], [1.331, 5.817, 17.828], [8.5, 0.905, 23.799], [4.393, 9.653, 23.374], [7.056, 0.903, 22.274], [9.353, 4.366, 16.895], [0.582, 9.501, 19.49], [4.862, 4.26, 16.741], [8.653, 7.336, 15.47], [2.917, 2.654, 21.986], [2.92, 6.152, 21.985], [5.532, 2.513, 19.664], [5.69, 0.904, 23.746], [1.806, 0.902, 22.27], [1.116, 4.243, 16.67], [4.055, 0.982, 16.748], [8.168, 9.653, 21.991], [1.808, 7.903, 22.271], [2.285, 1.37, 13.549], [8.499, 7.9, 23.799], [0.44, 7.904, 23.743], [7.056, 4.403, 22.271], [1.228, 7.907, 15.851], [5.206, 10.194, 15.805], [0.33, 2.843, 19.725], [4.945, 1.103, 14.066], [3.756, 3.497, 13.285], [1.336, 3.658, 12.894], [0.56, 4.456, 14.79], [7.208, 6.064, 18.209], [1.207, 2.56, 17.86], [10.006, 10.475, 14.279], [8.662, 5.121, 14.663], [9.656, 4.754, 19.742], [8.887, 2.512, 14.162], [4.75, 5.085, 11.944], [6.371, 3.576, 15.247], [6.726, 6.244, 13.538], [7.973, 0.615, 12.772], [8.372, 7.996, 17.615], [4.531, 5.541, 18.246], [8.049, 1.047, 17.531], [2.986, 7.563, 17.263], [1.664, 9.239, 14.352], [8.146, 8.765, 13.79]]}, "structure_after_r2SCAN": {"cell_angstrom": [10.5, 10.5, 29.0], "elements": "Si O Si O O Si Si O Si O O O O Si O Si O O O O Si O Si O O Si Si Si O O O O Si O O Si O O O Si O O O Si O Si O O O O O O O Si Si O O O O O O O Si Si Si O Si O O Si O O O Hf O O O Hf Hf O Hf O O O O O O O O O O Hf O O O Hf O O O Hf O O O O O Hf O O O Hf O Hf O Hf Hf O Hf O O O O O Hf Hf O Hf Hf O O O Hf O Hf Hf O O Hf O O O Hf O Hf Hf O O Nd O O O O Nd O O Nd O O O Nd O Nd Nd Nd Nd", "tags": "00001100011011111111101000011110101011010100110101001100111000000000110012211121221212212221111111212211222122122122121112221111221221122122211111111111111111111111", "positions_angstrom": [[4.75, 7.036, 8.548], [2.42, 5.132, 5.802], [0.911, 1.338, 6.066], [9.968, 1.146, 5.298], [8.558, 3.308, 10.642], [7.27, 5.574, 9.172], [4.015, 5.354, 6.179], [6.361, 6.863, 8.758], [9.177, 10.267, 5.73], [10.308, 7.961, 9.881], [6.106, 8.797, 14.353], [8.077, 5.046, 7.9], [4.355, 7.079, 13.034], [3.89, 2.043, 13.099], [4.14, 7.235, 10.056], [0.281, 8.203, 11.438], [6.314, 4.383, 9.834], [9.809, 7.747, 12.578], [4.424, 0.706, 9.114], [2.181, 8.77, 9.258], [1.638, 4.753, 9.308], [4.184, 5.686, 7.788], [3.565, 0.673, 10.485], [8.884, 2.545, 8.012], [4.571, 6.675, 5.391], [6.017, 2.934, 6.154], [1.333, 4.062, 6.395], [6.991, 3.009, 10.61], [1.864, 7.667, 11.586], [9.948, 4.962, 12.228], [1.988, 1.087, 10.298], [9.097, 10.41, 7.37], [9.49, 1.447, 13.284], [2.568, 8.235, 5.41], [4.219, 1.688, 11.518], [8.727, 3.839, 7.039], [0.54, 9.82, 11.644], [6.396, 3.228, 12.086], [7.56, 3.459, 5.95], [9.392, 4.697, 10.78], [10.188, 4.301, 6.402], [6.774, 1.592, 9.812], [1.618, 2.688, 5.56], [0.97, 7.788, 8.763], [1.569, 6.302, 8.799], [0.529, 0.758, 10.907], [4.386, 8.223, 7.487], [10.592, 1.844, 12.053], [6.209, 0.022, 7.406], [9.869, 0.729, 9.784], [0.701, 8.116, 7.228], [10.209, 9.089, 5.21], [0.109, 4.411, 9.756], [3.0, 8.309, 10.594], [6.171, 10.5, 5.776], [0.667, 1.459, 7.666], [8.372, 5.902, 10.302], [2.608, 4.558, 10.58], [3.65, 9.669, 11.157], [5.818, 1.536, 5.315], [7.659, 10.104, 5.2], [1.819, 3.884, 7.917], [4.148, 8.184, 5.864], [5.887, 1.155, 8.516], [1.2, 8.951, 5.924], [4.926, 4.071, 5.762], [9.696, 1.158, 8.256], [5.078, 9.391, 5.275], [7.285, 0.91, 15.259], [5.579, 7.23, 14.121], [1.77, 10.483, 5.936], [5.759, 2.565, 7.725], [4.681, 8.408, 18.963], [4.625, 3.074, 23.07], [0.625, 10.078, 21.481], [6.833, 4.779, 19.851], [4.216, 3.394, 18.23], [5.749, 10.004, 19.354], [7.291, 8.324, 21.967], [1.97, 8.267, 19.853], [4.628, 6.573, 23.068], [3.482, 1.325, 23.491], [10.169, 8.081, 18.908], [5.924, 8.322, 23.439], [6.78, 3.419, 17.651], [0.627, 6.576, 21.481], [5.875, 10.077, 21.483], [6.503, 10.02, 17.399], [0.672, 4.824, 23.436], [8.401, 3.074, 21.678], [8.403, 6.574, 21.676], [3.066, 1.627, 18.02], [7.122, 8.446, 19.81], [9.258, 2.87, 18.681], [3.78, 9.385, 15.344], [5.937, 6.747, 19.302], [5.135, 6.558, 15.544], [1.558, 1.416, 19.763], [8.731, 4.824, 23.489], [0.877, 6.567, 19.392], [5.872, 3.075, 21.482], [3.483, 8.325, 23.49], [4.475, 1.13, 19.412], [1.868, 4.757, 19.907], [0.622, 3.073, 21.478], [9.877, 3.073, 23.066], [3.481, 4.825, 23.494], [3.219, 4.418, 15.856], [5.923, 4.823, 23.439], [9.88, 10.073, 23.069], [9.732, 10.454, 18.048], [9.876, 6.573, 23.066], [0.675, 1.325, 23.438], [8.392, 4.706, 18.169], [2.04, 4.824, 21.965], [3.153, 10.075, 21.679], [6.969, 2.447, 13.97], [5.876, 6.574, 21.482], [7.035, 1.305, 19.66], [2.248, 10.21, 17.867], [1.612, 6.2, 17.558], [8.734, 1.326, 23.494], [4.627, 10.074, 23.068], [7.29, 1.324, 21.968], [9.561, 4.866, 16.554], [0.798, 9.899, 19.184], [5.013, 4.658, 16.522], [8.748, 7.76, 15.292], [3.15, 3.075, 21.68], [3.154, 6.573, 21.679], [5.746, 2.937, 19.374], [5.923, 1.326, 23.44], [2.04, 1.324, 21.964], [1.328, 4.663, 16.381], [4.298, 1.284, 16.545], [8.402, 10.075, 21.685], [2.042, 8.324, 21.965], [2.425, 1.545, 13.502], [8.733, 8.322, 23.493], [0.674, 8.326, 23.437], [7.289, 4.824, 21.965], [1.322, 8.267, 15.768], [5.391, 10.488, 15.575], [0.545, 3.266, 19.423], [5.131, 1.38, 13.916], [3.819, 3.676, 13.106], [1.463, 3.786, 12.73], [0.811, 4.908, 14.494], [7.397, 6.471, 17.914], [1.435, 2.982, 17.572], [10.104, 10.758, 14.181], [8.997, 5.66, 14.369], [9.886, 5.162, 19.41], [9.053, 2.842, 14.01], [4.884, 5.241, 11.904], [6.433, 3.966, 15.044], [6.81, 6.427, 13.351], [8.104, 0.914, 12.638], [8.543, 8.412, 17.432], [4.684, 5.956, 18.028], [8.139, 1.372, 17.432], [3.19, 7.924, 17.04], [1.773, 9.607, 14.262], [8.262, 9.156, 13.637]]}, "notes_on_the_results": {"known_limit": "Where our DFT code holds a lanthanide's 4f shell in the core, it uses pslibrary's PAW files with an added f projector. That projector was set by agreement with VASP, so a repeat in VASP isn't wholly independent. "}, "run_times": ["melt and quench of 2 cells with the learned potential PET-MAD, 64 runs (164 atoms): 2,869 to 5,592 s each on 4 vCPUs (AMD EPYC, Intel Xeon).", "r²SCAN relaxation in our DFT code, 127 runs (164 atoms): 146 to 1,504 s each on 16 vCPUs (AMD EPYC, Intel Xeon).", "HSE06 single point in our DFT code, 4 runs (164 atoms): 504 to 680 s each on 16 vCPUs (AMD EPYC, Intel Xeon)."]}